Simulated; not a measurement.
{"formula": "VFePt2", "space_group": "P4/mmm", "property": "magnetic moments under pressure", "method": {"name": "r²SCAN, from cells of slightly less and more volume with the shape and atoms relaxed, at 0 K", "program": "dft", "known_error": "In our tests of r²SCAN on three strongly magnetic metals, the net moment's fall with pressure was within 12% of the measured one in two of them, but three times too small in YFe₂, and in 29 crystals whose d ln m/d ln V was 1 or more, another meta-GGA found no magnetic order in half, and typically differed by a factor of two in the rest."}, "notes": ["The values leave out spin–orbit coupling.", "The remaining notes are on the crystal's structure and ground state.", "r²SCAN puts the magnetic metals Cr, Fe and Co too low in energy beside many of their compounds, so one that has been made can seem unstable, most of all where that element is among its competing phases.", "r²SCAN can give a metal moments that are too large, or that the real one lacks, and can choose the wrong order."], "caution": "The crystal's structure or ground state is in some doubt; see the notes after the results.", "values": {"log_moment_slope_with_log_volume": 0.85, "hydrostatic_bulk_modulus_GPa": 213}, "structure": {"cell": {"a": 3.848, "c": 3.818}, "sites": [["V", "1a", 0, 0, 0], ["Fe", "1c", 0.5, 0.5, 0], ["Pt", "2e", 0, 0.5, 0.5]], "relaxed_in": "r²SCAN", "starting_structure": "a calculated one from the Alexandria database"}, "ground_state": {"method": "r²SCAN", "program": "dft", "energy_above_hull_meV_per_atom": 11, "magnetic_order": "ferrimagnetic"}, "notes_on_the_results": {"notes": ["With 2% less and more volume (steps of 0.02 in ln V), and the shape and atoms relaxed, in the same magnetic order, the pressure changes by +4.46 and −4.06 GPa, which is a bulk modulus of 213 GPa. Each 1% of volume changes a by 0.34% and c by 0.33%.", "The integral of the spin density's size, which is 1.50 μB per atom, changes by −1.75% when squeezed and by +1.67% when stretched, so d ln m/d ln V is 0.85. The net moment changes by −0.011 and +0.010 μB per formula unit.", "The remaining notes are on the crystal's structure and ground state.", "The crystal lies 11 meV per atom above another structure of this formula, one built by analogy with a form of VNiPt₂, in space group Pmmn."]}, "run_times": {"this_property": ["r²SCAN relaxation in a fixed cell, 5 runs (4 atoms, 3,456 k-points, spin-polarised, 1 step): 7 to 21 s each on 16 vCPUs, summing to 62 s."]}}